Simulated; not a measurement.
{"material": "AuGa₂ on InAlAs₂(001)", "family": "semiconductors under one contact", "design": {"semiconductor": "InAlAs2", "face": "(001)", "contact": "AuGa2"}, "name": "AuGa₂ on InAlAs₂(001)", "semiconductor": "InAlAs2", "semiconductor_face": "(001)", "contact": "AuGa2", "contact_structure": "fluorite type", "contact_space_group": "Fm-3m", "spin": "none, so any magnetic order is left out", "terminating_element": null, "segregated_element": null, "method": "Periodic cells of alternating semiconductor and contact, each with two interfaces and its own orientation of the contact, which takes the strain. The learned potential PET-MAD chose each cell's endings and arrangement. Our DFT code then relaxed all but the semiconductor's middle in r²SCAN (PAW, 480 eV). A barrier joins r²SCAN's Fermi level to the bulk's HSE06 band edges through the electrostatic potential in that middle, with spin–orbit coupling in the valence edge. It and the interface energy are means of the cell's two interfaces. The interface energy is against the bulk semiconductor and the strained contact, whose strain energy is the learned potential's, at the chemical potentials given, which are in the middle of any range that is left free, and against the pure element for any added atoms. That with no reservoir has each cell at the potentials that favour it least, of those that the two crystals allow with the difference between the two mixed elements held as given. A relaxation has settled once its forces are under 0.12 eV/Å and the next step promises under 0.03 eV, or once they are under 0.35 eV/Å and two steps have gained under 0.03 eV.", "check_against_measurements": {"summary": "The calculated electron barriers were compared with 84 published values, for cleanly laid metals and a few silicides on 16 semiconductors, and their difference between two semiconductors under one contact was 0.42 eV off (root mean square), or 0.38 eV without two partly finished cases. Diamond, SiC, GaN and ZnO were then set aside, as their barriers had been 0.6 to 1.2 eV off in separate checks of changing the contact, and on the other eleven it was 0.30 eV off, against 0.58 eV for predicting none, with barriers that were 0.16 eV too low on average, and nearly 0.4 eV on ZnS, ZnTe and CdTe. The difference between two contacts on one III–V crystal was worse than predicting none, and so was that between two nitrides or other such compounds on Si or Ge. On Ge, counting a later comparison, six of the seven contacts that were calculated under 0.35 eV measure 0.49 to 0.60. The ordered alloys, InAs, GaSb, AlSb, AlP, BP, BAs, BeTe, CdSe, the polar faces of CdS, compound contacts on any of these but Si and Ge, hole barriers, interface energies and the effect of changing the face are unchecked.", "properties": {"electron barrier": {"bar": "missed, with an error in a change of 0.42 eV, against a bar of 0.40 and 1.50 for predicting no change, once two partly finished cases are counted", "least_change_taken_as_resolved": "0.45 eV"}}, "failed": {"a barrier's change between two contacts on one III–V crystal": "an error in a change of 0.22 eV, against a bar of 0.40 and 0.17 for predicting no change", "a barrier's change between two nitrides or other such compounds on Si or Ge": "an error in a change of 0.36 eV, against a bar of 0.40 and 0.26 for predicting no change"}}, "notes": ["arsenic's chemical potential is against its layers as r²SCAN relaxed them, which lie much further apart than in grey arsenic", "every interface is clean and at 0 K; the search lets the outer 3 to 4 Å of each crystal mix, which for a reactive metal can take up most or all of the contact, as that may be only 11 Å thick", "the search is short and can miss the lowest arrangement, and the barriers have no image lowering or band bending", "the k-mesh is shifted to leave out the zone's centre, so states at a band's very edge aren't sampled; a negative barrier means that the Fermi level lies in the band, and its size is rough", "VASP supplied the band edges' small steps from the k-mesh to the true extrema, and the spin–orbit shift", "the two mixed elements' chemical potentials differ as the energies of formation of InAs and AlAs do, or as nearly as the contact allows", "InAlAs₂ is an ordered crystal, which stands for the alloy with equal parts"], "caution": "Some of these results are doubtful; see the notes after them.", "electron_barrier_eV": 0.69, "hole_barrier_eV": 0.67, "hse06_band_gap_eV": 1.36, "interface_energy_J_per_m2": 0.53, "interface_energy_with_no_reservoir_J_per_m2": 0.69, "values_are": "means over the cells", "cells_without_a_result": 0, "barrier_standard_error_eV": 0.1, "barrier_standard_error_is": "from the 0.14 eV by which such a contact's cells usually scatter", "chemical_potentials_against_the_elements_eV": {"In": -0.37, "Al": -0.85, "As": -0.37, "Au": -0.34, "Ga": -0.17}, "cells": [{"contact_face": "(100)", "contact_strains_percent": [-3.6, -3.6], "area_angstrom2": 69.1, "formula": "Al16As36Au16Ga33In16", "electron_barrier_eV": 0.63, "hole_barrier_eV": 0.73, "interface_energy_J_per_m2": 0.39, "rough_electron_barriers_at_the_semiconductors_upper_and_lower_faces_from_the_field_in_its_middle_eV": [0.81, 0.46], "k_mesh": [4, 4, 1], "largest_force_eV_per_angstrom": 0.029, "relaxation_settled": true, "thickest_mixed_layer_angstrom": 0.0, "contact_atoms": 49, "contact_atoms_over_3.6_angstrom_from_the_semiconductors": 40, "structure_from_the_learned_potential": {"lattice_angstrom": [[8.311, 0.0, 0.0], [0.0, 8.311, 0.0], [-2.083, 2.045, 39.206]], "species": ["Ga", "Ga", "Ga", "Ga", "Ga", "Ga", "Ga", "Ga", "Au", "Au", "Au", "Au", "Ga", "Ga", "Ga", "Ga", "Ga", "As", "As", "As", "As", "In", "In", "In", "In", "As", "As", "As", "As", "Al", "Al", "Al", "Al", "As", "As", "As", "As", "In", "In", "In", "In", "As", "As", "As", "As", "Al", "Al", "Al", "Al", "As", "As", "As", "As", "In", "In", "In", "In", "As", "As", "As", "As", "Al", "Al", "Al", "Al", "As", "As", "As", "As", "In", "In", "In", "In", "As", "As", "As", "As", "Al", "Al", "Al", "Al", "As", "As", "As", "As", "Ga", "Ga", "Ga", "Ga", "Au", "Au", "Au", "Au", "Ga", "Ga", "Ga", "Ga", "Ga", "Ga", "Ga", "Ga", "Au", "Au", "Au", "Au", "Ga", "Ga", "Ga", "Ga", "Ga", "Ga", "Ga", "Ga", "Au", "Au", "Au", "Au"], "cartesian_positions_angstrom": [[6.232, 6.244, -16.549], [6.237, 2.089, -16.514], [2.082, 2.09, -16.508], [0.008, 8.3, -16.44], [4.149, 8.293, -16.437], [0.009, 4.191, -16.438], [4.149, 4.189, -16.436], [2.081, 6.244, -16.319], [4.169, 2.084, -14.936], [8.308, 2.088, -14.936], [8.297, 6.247, -14.823], [4.174, 6.239, -14.816], [6.237, 6.251, -13.42], [4.108, 4.024, -13.315], [4.098, 0.15, -13.314], [0.059, 4.031, -13.318], [0.052, 0.154, -13.313], [2.076, 8.309, -11.885], [2.083, 4.18, -11.886], [6.24, 4.122, -11.866], [6.232, 0.059, -11.864], [2.082, 2.09, -10.297], [2.083, 6.245, -10.266], [6.241, 6.246, -10.18], [6.238, 2.094, -10.119], [4.138, 6.24, -8.62], [0.031, 6.24, -8.619], [0.056, 2.085, -8.61], [4.11, 2.085, -8.612], [0.01, 0.002, -7.254], [0.01, 4.166, -7.253], [4.153, 8.314, -7.254], [4.153, 4.166, -7.254], [6.237, 0.0, -5.918], [6.237, 4.156, -5.918], [2.082, -0.001, -5.907], [2.081, 4.157, -5.906], [6.233, 6.233, -4.298], [6.233, 2.078, -4.298], [2.078, 6.233, -4.298], [2.078, 2.078, -4.298], [0.0, 6.233, -2.695], [0.0, 2.078, -2.695], [4.156, 6.233, -2.695], [4.156, 2.078, -2.695], [0.0, 0.0, -1.348], [0.0, 4.156, -1.348], [4.156, 8.311, -1.348], [4.156, 4.156, -1.348], [6.233, 0.0, 0.0], [6.233, 4.156, 0.0], [2.078, 0.0, 0.0], [2.078, 4.156, 0.0], [6.233, 6.233, 1.603], [6.233, 2.078, 1.603], [2.078, 6.233, 1.603], [2.078, 2.078, 1.603], [0.0, 6.233, 3.206], [0.0, 2.078, 3.206], [4.156, 6.233, 3.206], [4.156, 2.078, 3.206], [0.0, 0.0, 4.554], [0.0, 4.156, 4.554], [4.156, 8.311, 4.554], [4.156, 4.156, 4.554], [6.233, -0.005, 5.902], [6.233, 4.15, 5.905], [2.077, -0.005, 5.902], [2.077, 4.15, 5.905], [2.074, 2.071, 7.512], [6.23, 2.071, 7.512], [6.23, 6.23, 7.512], [2.074, 6.23, 7.512], [4.153, 2.069, 9.122], [8.309, 6.227, 9.122], [8.309, 2.069, 9.122], [4.153, 6.227, 9.121], [8.308, 4.148, 10.47], [4.152, 4.148, 10.468], [8.308, 8.303, 10.477], [4.152, 8.303, 10.476], [2.075, 4.144, 11.842], [6.229, 4.143, 11.842], [2.075, 8.299, 11.852], [6.23, 8.298, 11.852], [2.079, 2.068, 13.225], [2.079, 6.217, 13.226], [6.224, 2.068, 13.225], [6.224, 6.216, 13.226], [8.307, 2.071, 14.735], [4.152, 6.183, 14.747], [4.152, 2.076, 14.746], [8.307, 6.188, 14.736], [8.303, 4.131, 16.33], [4.148, 4.131, 16.349], [8.303, -0.024, 16.276], [4.148, -0.024, 16.282], [2.07, 2.07, 16.279], [6.23, 6.191, 16.28], [2.07, 6.192, 16.28], [6.231, 2.07, 16.279], [2.067, -0.026, 17.88], [2.058, 4.129, 17.941], [6.23, -0.026, 17.881], [6.238, 4.128, 17.942], [4.148, -0.021, 19.48], [2.061, 2.037, 19.522], [4.148, 4.134, 19.536], [2.061, 6.223, 19.521], [8.304, -0.022, 19.498], [6.242, 2.036, 19.524], [8.305, 4.133, 19.585], [6.242, 6.222, 19.522], [8.308, 6.271, 21.152], [8.308, 1.996, 21.154], [4.151, 6.223, 21.117], [4.151, 2.045, 21.116]]}, "structure_relaxed_in_r2scan": {"lattice_angstrom": [[8.311, 0.0, 0.0], [0.0, 8.311, 0.0], [-2.083, 2.047, 39.178]], "species": ["Ga", "Ga", "Ga", "Ga", "Ga", "Ga", "Ga", "Ga", "Au", "Au", "Au", "Au", "Ga", "Ga", "Ga", "Ga", "Ga", "As", "As", "As", "As", "In", "In", "In", "In", "As", "As", "As", "As", "Al", "Al", "Al", "Al", "As", "As", "As", "As", "In", "In", "In", "In", "As", "As", "As", "As", "Al", "Al", "Al", "Al", "As", "As", "As", "As", "In", "In", "In", "In", "As", "As", "As", "As", "Al", "Al", "Al", "Al", "As", "As", "As", "As", "In", "In", "In", "In", "As", "As", "As", "As", "Al", "Al", "Al", "Al", "As", "As", "As", "As", "Ga", "Ga", "Ga", "Ga", "Au", "Au", "Au", "Au", "Ga", "Ga", "Ga", "Ga", "Ga", "Ga", "Ga", "Ga", "Au", "Au", "Au", "Au", "Ga", "Ga", "Ga", "Ga", "Ga", "Ga", "Ga", "Ga", "Au", "Au", "Au", "Au"], "cartesian_positions_angstrom": [[6.233, 6.243, -16.539], [6.236, 2.087, -16.487], [2.08, 2.087, -16.458], [0.0, 8.299, -16.461], [4.159, 8.297, -16.461], [0.001, 4.189, -16.46], [4.158, 4.188, -16.46], [2.08, 6.242, -16.362], [4.182, 2.086, -14.915], [8.29, 2.088, -14.915], [8.327, 6.244, -14.809], [4.139, 6.243, -14.805], [6.235, 6.246, -13.453], [4.102, 4.045, -13.332], [4.101, 0.128, -13.33], [0.06, 4.048, -13.333], [0.059, 0.127, -13.333], [2.08, 8.301, -11.878], [2.08, 4.183, -11.878], [6.237, 4.103, -11.868], [6.236, 0.072, -11.866], [2.08, 2.086, -10.306], [2.081, 6.242, -10.272], [6.236, 6.243, -10.206], [6.236, 2.088, -10.117], [4.138, 6.238, -8.628], [0.024, 6.238, -8.628], [0.054, 2.082, -8.608], [4.106, 2.083, -8.609], [0.007, -0.002, -7.26], [0.007, 4.165, -7.26], [4.153, 8.31, -7.26], [4.153, 4.165, -7.26], [6.235, 0.001, -5.91], [6.235, 4.156, -5.91], [2.08, -0.002, -5.9], [2.08, 4.159, -5.9], [6.233, 6.233, -4.298], [6.233, 2.078, -4.298], [2.078, 6.233, -4.298], [2.078, 2.078, -4.298], [0.0, 6.233, -2.695], [0.0, 2.078, -2.695], [4.156, 6.233, -2.695], [4.156, 2.078, -2.695], [0.0, 0.0, -1.348], [0.0, 4.156, -1.348], [4.156, 8.311, -1.348], [4.156, 4.156, -1.348], [6.233, 0.0, 0.0], [6.233, 4.156, 0.0], [2.078, 0.0, 0.0], [2.078, 4.156, 0.0], [6.233, 6.233, 1.603], [6.233, 2.078, 1.603], [2.078, 6.233, 1.603], [2.078, 2.078, 1.603], [0.0, 6.233, 3.206], [0.0, 2.078, 3.206], [4.156, 6.233, 3.206], [4.156, 2.078, 3.206], [0.0, 0.0, 4.554], [0.0, 4.156, 4.554], [4.156, 8.311, 4.554], [4.156, 4.156, 4.554], [6.233, -0.004, 5.907], [6.233, 4.152, 5.908], [2.078, -0.004, 5.907], [2.078, 4.152, 5.908], [2.076, 2.072, 7.52], [6.232, 2.072, 7.52], [6.232, 6.23, 7.52], [2.076, 6.229, 7.52], [4.154, 2.067, 9.123], [8.309, 6.225, 9.122], [8.309, 2.069, 9.122], [4.154, 6.227, 9.123], [8.309, 4.146, 10.486], [4.153, 4.146, 10.484], [8.309, 8.302, 10.487], [4.153, 8.302, 10.492], [2.076, 4.143, 11.844], [6.231, 4.143, 11.844], [2.072, 8.299, 11.848], [6.234, 8.299, 11.848], [2.084, 2.065, 13.225], [2.084, 6.22, 13.225], [6.22, 2.065, 13.225], [6.219, 6.22, 13.225], [8.308, 2.085, 14.712], [4.152, 6.188, 14.728], [4.152, 2.086, 14.728], [8.308, 6.19, 14.712], [8.307, 4.136, 16.318], [4.151, 4.136, 16.332], [8.307, -0.02, 16.244], [4.152, -0.02, 16.251], [2.071, 2.075, 16.308], [6.232, 6.191, 16.308], [2.072, 6.192, 16.308], [6.232, 2.075, 16.308], [2.069, -0.023, 17.87], [2.062, 4.133, 17.931], [6.234, -0.023, 17.87], [6.24, 4.133, 17.931], [4.151, -0.022, 19.461], [2.065, 2.041, 19.518], [4.151, 4.134, 19.517], [2.065, 6.224, 19.518], [8.307, -0.022, 19.5], [6.239, 2.04, 19.518], [8.307, 4.134, 19.56], [6.239, 6.224, 19.518], [8.308, 6.24, 21.142], [8.308, 2.028, 21.142], [4.152, 6.223, 21.098], [4.152, 2.045, 21.097]]}}, {"contact_face": "(110)", "contact_strains_percent": [2.2, -3.6], "area_angstrom2": 103.6, "formula": "Al25As52Au26Ga55In24", "electron_barrier_eV": 0.74, "hole_barrier_eV": 0.62, "interface_energy_J_per_m2": 0.67, "k_mesh": [4, 2, 1], "largest_force_eV_per_angstrom": 0.077, "relaxation_settled": true, "thickest_mixed_layer_angstrom": 0.9, "contact_atoms": 81, "contact_atoms_over_3.6_angstrom_from_the_semiconductors": 59, "structure_from_the_learned_potential": {"lattice_angstrom": [[8.311, 0.0, 0.0], [0.0, 12.467, 0.0], [2.085, 4.192, 39.793]], "species": ["Ga", "Ga", "Ga", "Ga", "Au", "Au", "Au", "Au", "Ga", "Ga", "Ga", "Ga", "Au", "Au", "Ga", "Ga", "Ga", "Ga", "Ga", "Ga", "Ga", "Ga", "Au", "Au", "As", "As", "As", "As", "In", "In", "In", "In", "In", "In", "As", "As", "As", "As", "As", "As", "Al", "Al", "Al", "Al", "Al", "Al", "As", "As", "As", "As", "As", "As", "In", "In", "In", "In", "In", "In", "As", "As", "As", "As", "As", "As", "Al", "Al", "Al", "Al", "Al", "Al", "As", "As", "As", "As", "As", "As", "In", "In", "In", "In", "In", "In", "As", "As", "As", "As", "As", "As", "Al", "Al", "Al", "Al", "Al", "Al", "As", "As", "As", "As", "As", "As", "In", "In", "In", "In", "In", "In", "As", "As", "As", "As", "As", "As", "Al", "Al", "Al", "Al", "Al", "Al", "As", "As", "As", "As", "As", "As", "Ga", "Ga", "Ga", "Ga", "Ga", "Ga", "Ga", "Al", "Au", "Au", "Ga", "Ga", "Ga", "Ga", "Au", "Au", "Au", "Au", "Ga", "Ga", "Ga", "Ga", "Ga", "Ga", "Ga", "Ga", "Au", "Au", "Au", "Au", "Ga", "Ga", "Ga", "Ga", "Ga", "Ga", "Ga", "Ga", "Au", "Au", "Au", "Au", "Ga", "Ga", "Ga", "Ga", "Ga", "Ga", "Ga", "Ga", "Au", "Au", "Au", "Au", "Ga", "Ga", "Ga", "Ga"], "cartesian_positions_angstrom": [[2.051, 7.674, -15.43], [6.214, 7.673, -15.434], [6.207, 4.806, -15.436], [2.06, 4.805, -15.43], [8.304, 3.156, -15.268], [4.149, 9.325, -15.266], [4.148, 3.148, -15.264], [8.305, 9.332, -15.262], [2.069, 1.472, -15.142], [6.23, 1.475, -15.134], [6.226, 11.003, -15.134], [2.076, 11.005, -15.144], [4.085, 6.25, -14.267], [8.234, 6.227, -14.267], [4.149, 1.511, -13.122], [8.307, 1.51, -13.123], [8.31, 10.97, -13.122], [4.152, 10.971, -13.123], [4.174, 4.188, -12.815], [0.016, 8.289, -12.817], [4.172, 8.307, -12.807], [0.02, 4.17, -12.805], [2.076, 12.473, -12.6], [6.232, 0.006, -12.601], [6.248, 4.126, -11.512], [2.098, 4.126, -11.51], [2.09, 8.36, -11.514], [6.252, 8.362, -11.514], [2.075, 10.75, -10.324], [2.084, 1.735, -10.324], [6.237, 1.735, -10.326], [6.233, 10.751, -10.324], [6.234, 6.245, -9.991], [2.078, 6.246, -9.99], [8.316, 1.988, -8.68], [8.312, 10.487, -8.68], [4.157, 10.486, -8.682], [4.161, 1.987, -8.678], [4.159, 6.24, -8.445], [8.314, 6.24, -8.445], [0.004, 0.004, -7.236], [8.314, 4.071, -7.266], [8.314, 8.407, -7.264], [4.16, 0.003, -7.236], [4.158, 4.071, -7.266], [4.159, 8.407, -7.264], [6.237, 0.001, -5.893], [6.236, 4.125, -5.914], [6.236, 8.343, -5.914], [2.081, 0.001, -5.893], [2.08, 4.125, -5.914], [2.08, 8.343, -5.914], [6.233, 10.389, -4.298], [6.233, 2.078, -4.298], [6.233, 6.233, -4.298], [2.078, 10.389, -4.298], [2.078, 2.078, -4.298], [2.078, 6.233, -4.298], [0.0, 10.389, -2.695], [0.0, 2.078, -2.695], [0.0, 6.233, -2.695], [4.156, 10.389, -2.695], [4.156, 2.078, -2.695], [4.156, 6.233, -2.695], [0.0, 0.0, -1.348], [8.311, 4.156, -1.348], [8.311, 8.311, -1.348], [4.156, 0.0, -1.348], [4.156, 4.156, -1.348], [4.156, 8.311, -1.348], [6.233, 0.0, 0.0], [6.233, 4.156, 0.0], [6.233, 8.311, 0.0], [2.078, 0.0, 0.0], [2.078, 4.156, 0.0], [2.078, 8.311, 0.0], [6.233, 10.389, 1.603], [6.233, 2.078, 1.603], [6.233, 6.233, 1.603], [2.078, 10.389, 1.603], [2.078, 2.078, 1.603], [2.078, 6.233, 1.603], [0.0, 10.389, 3.206], [0.0, 2.078, 3.206], [0.0, 6.233, 3.206], [4.156, 10.389, 3.206], [4.156, 2.078, 3.206], [4.156, 6.233, 3.206], [0.0, 0.0, 4.554], [8.311, 4.156, 4.554], [8.311, 8.311, 4.554], [4.156, 0.0, 4.554], [4.156, 4.156, 4.554], [4.156, 8.311, 4.554], [6.241, -0.004, 5.916], [6.234, 4.15, 5.889], [6.241, 8.3, 5.915], [2.07, -0.002, 5.916], [2.076, 4.151, 5.889], [2.069, 8.302, 5.916], [2.075, 2.094, 7.503], [6.232, 2.091, 7.502], [2.07, 6.208, 7.506], [6.23, 6.207, 7.505], [6.271, 10.38, 7.516], [2.033, 10.383, 7.517], [4.154, 10.382, 9.058], [4.155, 2.09, 9.094], [4.152, 6.209, 9.098], [-0.002, 2.126, 9.115], [8.306, 6.161, 9.124], [8.308, 10.375, 9.208], [4.153, 8.321, 10.396], [4.157, 12.445, 10.394], [4.153, 4.147, 10.494], [0.0, 0.079, 10.479], [8.306, 8.208, 10.488], [8.304, 4.139, 10.586], [6.193, 0.206, 11.739], [2.119, 0.148, 11.742], [6.183, 8.1, 11.758], [2.119, 8.082, 11.754], [2.101, 4.125, 11.954], [6.197, 4.141, 11.963], [2.8, 6.135, 13.172], [5.485, 6.149, 13.173], [2.84, 2.122, 13.17], [5.431, 2.146, 13.175], [2.06, 9.021, 13.974], [6.226, 9.017, 13.989], [6.225, 11.829, 13.993], [2.061, 11.85, 14.02], [0.005, 10.44, 14.356], [4.132, 10.432, 14.358], [4.128, 5.447, 15.468], [8.283, 2.922, 15.617], [8.292, 5.439, 15.607], [4.127, 2.961, 15.678], [2.064, 1.413, 15.651], [2.053, 6.957, 15.666], [6.196, 1.426, 15.671], [6.211, 6.942, 15.678], [8.285, 8.466, 15.938], [8.28, 12.384, 15.958], [4.135, 8.48, 15.972], [4.138, 12.349, 15.993], [2.051, 2.647, 17.955], [2.054, 8.753, 17.897], [6.221, 2.658, 17.966], [6.222, 8.748, 17.9], [8.291, 10.418, 17.806], [8.294, 4.191, 18.14], [4.142, 10.412, 17.843], [4.132, 4.194, 18.18], [6.221, 12.094, 17.899], [6.218, 5.73, 17.98], [2.054, 12.086, 17.907], [2.052, 5.734, 17.968], [8.298, 11.963, 20.011], [8.3, 5.696, 20.263], [4.142, 11.969, 20.024], [4.141, 5.726, 20.271], [6.229, 7.294, 20.098], [6.226, 1.1, 20.082], [2.057, 7.295, 20.092], [2.06, 1.102, 20.086], [4.142, 8.885, 20.033], [4.142, 2.666, 20.286], [8.297, 8.898, 20.018], [8.299, 2.694, 20.271], [6.223, 8.805, 22.241], [6.231, 2.558, 22.354], [2.065, 8.805, 22.238], [2.066, 2.559, 22.356], [4.149, 4.199, 22.459], [4.142, 10.434, 22.125], [8.305, 4.197, 22.476], [8.298, 10.436, 22.117], [2.066, 5.836, 22.355], [2.065, 12.063, 22.237], [6.23, 5.834, 22.356], [6.221, 12.062, 22.235]]}, "structure_relaxed_in_r2scan": {"lattice_angstrom": [[8.311, 0.0, 0.0], [0.0, 12.467, 0.0], [2.082, 4.196, 39.732]], "species": ["Ga", "Ga", "Ga", "Ga", "Au", "Au", "Au", "Au", "Ga", "Ga", "Ga", "Ga", "Au", "Au", "Ga", "Ga", "Ga", "Ga", "Ga", "Ga", "Ga", "Ga", "Au", "Au", "As", "As", "As", "As", "In", "In", "In", "In", "In", "In", "As", "As", "As", "As", "As", "As", "Al", "Al", "Al", "Al", "Al", "Al", "As", "As", "As", "As", "As", "As", "In", "In", "In", "In", "In", "In", "As", "As", "As", "As", "As", "As", "Al", "Al", "Al", "Al", "Al", "Al", "As", "As", "As", "As", "As", "As", "In", "In", "In", "In", "In", "In", "As", "As", "As", "As", "As", "As", "Al", "Al", "Al", "Al", "Al", "Al", "As", "As", "As", "As", "As", "As", "In", "In", "In", "In", "In", "In", "As", "As", "As", "As", "As", "As", "Al", "Al", "Al", "Al", "Al", "Al", "As", "As", "As", "As", "As", "As", "Ga", "Ga", "Ga", "Ga", "Ga", "Ga", "Ga", "Al", "Au", "Au", "Ga", "Ga", "Ga", "Ga", "Au", "Au", "Au", "Au", "Ga", "Ga", "Ga", "Ga", "Ga", "Ga", "Ga", "Ga", "Au", "Au", "Au", "Au", "Ga", "Ga", "Ga", "Ga", "Ga", "Ga", "Ga", "Ga", "Au", "Au", "Au", "Au", "Ga", "Ga", "Ga", "Ga", "Ga", "Ga", "Ga", "Ga", "Au", "Au", "Au", "Au", "Ga", "Ga", "Ga", "Ga"], "cartesian_positions_angstrom": [[2.066, 7.722, -15.425], [6.231, 7.714, -15.447], [6.224, 4.761, -15.444], [2.073, 4.753, -15.424], [8.297, 3.112, -15.264], [4.153, 9.359, -15.256], [4.152, 3.108, -15.257], [8.298, 9.368, -15.256], [2.069, 1.468, -15.116], [6.227, 1.463, -15.1], [6.224, 11.013, -15.103], [2.073, 11.005, -15.117], [4.194, 6.243, -14.301], [8.322, 6.227, -14.303], [4.146, 1.524, -13.081], [8.31, 1.522, -13.085], [8.31, 10.967, -13.095], [4.147, 10.966, -13.096], [4.15, 4.191, -12.814], [-0.006, 8.281, -12.821], [4.15, 8.291, -12.811], [-0.005, 4.176, -12.809], [2.075, 12.473, -12.624], [6.23, 0.008, -12.636], [6.228, 4.152, -11.511], [2.076, 4.155, -11.51], [2.071, 8.328, -11.513], [6.231, 8.33, -11.514], [2.074, 10.746, -10.358], [2.078, 1.737, -10.359], [6.232, 1.733, -10.362], [6.233, 10.749, -10.362], [6.236, 6.241, -9.972], [2.08, 6.242, -9.97], [8.31, 1.995, -8.693], [8.309, 10.479, -8.693], [4.155, 10.479, -8.695], [4.157, 1.995, -8.692], [4.158, 6.238, -8.436], [8.313, 6.237, -8.436], [0.001, 0.004, -7.247], [8.311, 4.062, -7.266], [8.311, 8.411, -7.265], [4.156, 0.003, -7.247], [4.156, 4.062, -7.265], [4.156, 8.411, -7.266], [6.234, 0.0, -5.891], [6.234, 4.127, -5.91], [6.234, 8.342, -5.911], [2.078, 0.0, -5.892], [2.078, 4.127, -5.911], [2.078, 8.342, -5.911], [6.233, 10.389, -4.298], [6.233, 2.078, -4.298], [6.233, 6.233, -4.298], [2.078, 10.389, -4.298], [2.078, 2.078, -4.298], [2.078, 6.233, -4.298], [0.0, 10.389, -2.695], [0.0, 2.078, -2.695], [0.0, 6.233, -2.695], [4.156, 10.389, -2.695], [4.156, 2.078, -2.695], [4.156, 6.233, -2.695], [0.0, 0.0, -1.348], [8.311, 4.156, -1.348], [8.311, 8.311, -1.348], [4.156, 0.0, -1.348], [4.156, 4.156, -1.348], [4.156, 8.311, -1.348], [6.233, 0.0, 0.0], [6.233, 4.156, 0.0], [6.233, 8.311, 0.0], [2.078, 0.0, 0.0], [2.078, 4.156, 0.0], [2.078, 8.311, 0.0], [6.233, 10.389, 1.603], [6.233, 2.078, 1.603], [6.233, 6.233, 1.603], [2.078, 10.389, 1.603], [2.078, 2.078, 1.603], [2.078, 6.233, 1.603], [0.0, 10.389, 3.206], [0.0, 2.078, 3.206], [0.0, 6.233, 3.206], [4.156, 10.389, 3.206], [4.156, 2.078, 3.206], [4.156, 6.233, 3.206], [0.0, 0.0, 4.554], [8.311, 4.156, 4.554], [8.311, 8.311, 4.554], [4.156, 0.0, 4.554], [4.156, 4.156, 4.554], [4.156, 8.311, 4.554], [6.24, -0.0, 5.915], [6.233, 4.154, 5.898], [6.24, 8.303, 5.915], [2.07, 0.001, 5.915], [2.077, 4.154, 5.898], [2.07, 8.304, 5.915], [2.075, 2.09, 7.515], [6.23, 2.088, 7.514], [2.073, 6.217, 7.518], [6.229, 6.216, 7.519], [6.271, 10.383, 7.518], [2.034, 10.384, 7.519], [4.153, 10.386, 9.062], [4.153, 2.078, 9.11], [4.15, 6.228, 9.115], [-0.004, 2.118, 9.123], [8.306, 6.18, 9.132], [8.308, 10.379, 9.2], [4.149, 8.344, 10.43], [4.153, 12.432, 10.426], [4.15, 4.15, 10.494], [-0.0, 0.065, 10.488], [8.305, 8.23, 10.501], [8.304, 4.144, 10.579], [6.2, 0.179, 11.762], [2.106, 0.123, 11.766], [6.19, 8.144, 11.782], [2.108, 8.134, 11.784], [2.088, 4.13, 11.939], [6.208, 4.146, 11.942], [2.839, 6.139, 13.14], [5.447, 6.15, 13.139], [2.855, 2.127, 13.145], [5.418, 2.156, 13.152], [2.058, 8.964, 14.06], [6.232, 8.957, 14.063], [6.232, 11.877, 14.051], [2.059, 11.884, 14.073], [0.001, 10.44, 14.44], [4.135, 10.44, 14.398], [4.131, 5.41, 15.538], [8.292, 2.938, 15.676], [8.296, 5.424, 15.674], [4.131, 2.962, 15.71], [2.068, 1.47, 15.646], [2.069, 6.891, 15.667], [6.199, 1.485, 15.666], [6.203, 6.875, 15.67], [8.288, 8.363, 15.921], [8.286, 12.485, 15.942], [4.142, 8.421, 15.967], [4.139, 12.42, 15.996], [2.055, 2.679, 17.943], [2.053, 8.737, 17.845], [6.219, 2.687, 17.958], [6.225, 8.736, 17.848], [8.291, 10.414, 17.728], [8.295, 4.188, 18.187], [4.141, 10.41, 17.817], [4.133, 4.201, 18.209], [6.226, 12.101, 17.838], [6.224, 5.706, 17.973], [2.051, 12.091, 17.851], [2.05, 5.707, 17.966], [8.3, 11.962, 19.938], [8.3, 5.76, 20.248], [4.142, 11.962, 19.993], [4.143, 5.785, 20.253], [6.226, 7.323, 20.069], [6.224, 1.071, 20.048], [2.061, 7.321, 20.063], [2.064, 1.079, 20.049], [4.143, 8.891, 20.009], [4.145, 2.608, 20.262], [8.3, 8.901, 19.953], [8.299, 2.632, 20.262], [6.227, 8.814, 22.212], [6.229, 2.587, 22.311], [2.071, 8.814, 22.206], [2.066, 2.591, 22.311], [4.149, 4.197, 22.396], [4.148, 10.438, 22.132], [8.303, 4.196, 22.424], [8.303, 10.438, 22.092], [2.065, 5.801, 22.315], [2.071, 12.062, 22.201], [6.231, 5.802, 22.317], [6.227, 12.059, 22.203]]}}], "notes_on_the_results": {"notes": ["in cell 1 the two interfaces together are rich in the semiconductor's anions, as the search could choose among a face's endings and add atoms; a real contact with fewer to draw on could have another barrier", "the search could add or remove atoms at the chemical potentials given, as if from a reservoir, and the interface energy includes what that gained; had the two crystals been their only source, with pure elements left over or the alloy's proportions shifted, the same cells would give 0.69 J/m², or less if those elements reacted in turn", "along (001) this ordered alloy is a stack of pure planes, and the search tried only three of each face's four endings, so which parent compound's layer meets the contact, and a surplus of up to a plane, may come from that limit or from only a slight preference"]}, "run_times": ["structure search with the learned potential PET-MAD, 4 runs (117 to 182 atoms): 403 to 958 s each on 16 vCPUs (AMD EPYC).", "r²SCAN relaxation in our DFT code (117 atoms): 136 s on 16 vCPUs (Intel Xeon).", "r²SCAN single point in our DFT code (117 atoms): 768 s on 16 vCPUs (AMD EPYC).", "r²SCAN relaxation in our DFT code (182 atoms): 151 s on 60 vCPUs (Intel Xeon).", "r²SCAN single point in our DFT code (182 atoms): 150 s on 60 vCPUs (Intel Xeon)."]}